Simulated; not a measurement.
{"formula": "BaBe2MnCl8", "space_group": "R-3", "property": "effective masses", "method": {"name": "r²SCAN+U without spin–orbit coupling or phonons, as the bare bands' conductivity masses, averaged over each edge's carriers at 300 K", "program": "The DFT code and BoltzTraP2 26.3.1"}, "notes": ["A carrier's mass is the harmonic mean over directions.", "The distance to the next band is the least at one k-point, among the states within 0.1 eV of the edge.", "A density-of-states mass is that of one band with both spins which would hold as many carriers.", "The moments are held in their order, which a real crystal may have lost at 300 K. Another order, even of nearly the same energy, can halve or double a heavy mass.", "These masses can depend strongly on the U, and with the same U two codes differed by a quarter in one of our tests. Real carriers in such a crystal may hop as small polarons, which are left out.", "Coordinates of k are in the reciprocal axes of the conventional cell.", "The remaining notes are on the crystal's structure and ground state.", "In our tests on five chlorides and bromides, the gap in r²SCAN with a U was up to 1.5 eV too narrow.", "r²SCAN+U can choose the wrong magnetic order, or give one to a crystal that really has none."], "caution": "Some of these results are doubtful; see the notes after them.", "structure": {"cell": {"a": 5.992, "c": 25.83}, "sites": [["Ba", "3a", 0, 0, 0], ["Be", "6c", 0, 0, 0.2481], ["Mn", "3b", 0, 0, 0.5], ["Cl", "6c", 0, 0, 0.3262], ["Cl", "18f", 0.0068, 0.3269, 0.7746]], "relaxed_in": "r²SCAN+U (U = 1.7 eV on Mn)", "starting_structure": "a calculated one from the Alexandria database"}, "values": {"electron_mass_mₑ": 7.7, "electron_masses_by_direction_mₑ": {"in the ab plane": 7.3, "along c": 8.6}, "electron_density_of_states_mass_mₑ": 7.1, "effective_density_of_conduction_states_at_300_K_per_cm3": 4.7e+20, "conduction_bottom_at": "zone-boundary point k = (0, 0.5, 1)", "distance_to_the_next_conduction_band_of_its_spin_eV": 0.0, "distance_to_the_conduction_bottom_of_the_other_spin_eV": 0.4, "hole_mass_mₑ": 3.8, "hole_masses_by_direction_mₑ": {"in the ab plane": 3.0, "along c": 7.9}, "hole_density_of_states_mass_mₑ": 5.0, "effective_density_of_valence_states_at_300_K_per_cm3": 2.8e+20, "valence_top_at": "zone-boundary point k = (0.5, 0, 0.5)", "distance_to_the_next_valence_band_of_its_spin_eV": 0.0, "distance_to_the_valence_top_of_the_other_spin_eV": 0.46}, "ground_state": {"method": "r²SCAN+U", "program": "dft", "energy_above_hull_meV_per_atom": 24, "magnetic_order": "ferromagnetic", "kind_of_order_is_decided_in_this_method": false}, "notes_on_the_results": {"notes": ["The remaining notes are on the crystal's structure and ground state.", "The magnetic order is undecided, since the lowest states are too close to rank with confidence.", "The gap depends on the order: in r²SCAN+U and on the same k-points, another state, with opposed spins and no net moment, has a gap that is 0.14 eV wider."], "on_the_method": {"known_error": "We have no test on magnets or on bands as narrow as its electrons' and holes', whose masses depend strongly on the functional and the U, and whose real carriers often hop as small polarons."}}, "run_times": {"this_property": ["r²SCAN+U single point with band energies, 6 runs (12 atoms, 200 k-points, spin-polarised): from 14 s (bands at 35 k-points) to 38 s (bands at 320 k-points) on 16 vCPUs (Intel Xeon), summing to 2.6 min.", "BoltzTraP2, band interpolation and Boltzmann transport (12 atoms, 10 bands, 557 irreducible k-points): 19 s on 4 vCPUs (AMD EPYC).", "Together these used 43 vCPU-minutes."]}}